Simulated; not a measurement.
{"formula": "LaAsP4", "space_group": "P2_1/m", "property": "Bader charges", "method": {"name": "r²SCAN, with Bader's analysis of the density", "program": "our DFT code", "known_error": "In our tests on over 100 crystals, our DFT code's and VASP's mean charges of an element differed by 0.01 e in the median, and by about 0.3 e at most, in perchlorates, where our DFT code's match a calculation with all the electrons."}, "notes": ["Sites are numbered by element in the order of the structure's list, and are given only where an element's atoms differ by 0.05 e or more.", "A Bader charge is not an oxidation state: in a salt it's usually smaller, and in an alloy it also counts how the atoms share the space.", "Our own script averages the atoms' charges, and gives any maximum of the density on a bond between two like atoms of a non-metal or metalloid to those atoms."], "caution": "The crystal's structure or ground state is in some doubt; see the notes after the results.", "structure": {"cell": {"a": 5.132, "b": 9.862, "c": 5.597, "beta": 102.21}, "sites": [["La", "2e", 0.0085, 0.25, 0.1488], ["As", "2e", 0.7101, 0.25, 0.5921], ["P", "4f", 0.2975, 0.0265, 0.8989], ["P", "4f", 0.3803, 0.0841, 0.5507]], "relaxed_in": "r²SCAN", "starting_structure": "a calculated one, made by putting other elements into a structure from the Materials Project or the Crystallography Open Database and relaxing it with the learned potential PET-OMat"}, "values": {"mean_charges_e": {"La": 1.78, "As": -0.37, "P": -0.35}, "charges_of_unlike_sites_e": {"P1": -0.46, "P2": -0.24}, "mean_basin_volumes_Å3": {"La": 22.6, "As": 26.9, "P": 22.3}}, "ground_state": {"method": "r²SCAN", "program": "our DFT code", "energy_above_hull_meV_per_atom": 4, "magnetic_order": "none"}, "notes_on_the_results": {"notes": ["The remaining notes are on the crystal's structure and ground state.", "In r²SCAN, a gap as narrow as this crystal's is often half the real one, or less."]}, "run_times": {"this_property": ["Our DFT code, r²SCAN single point with Bader charges (12 atoms, 144 k-points): 21 s on 4 vCPUs (AMD EPYC)."]}}